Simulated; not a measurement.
{"formula": "Sn2SeS", "space_group": "Pmn2_1", "property": "Bader charges", "method": {"name": "r²SCAN+rVV10, with Bader's analysis of the density", "program": "our DFT code", "known_error": "In our tests on over 100 crystals, our DFT code's and VASP's mean charges of an element differed by 0.01 e in the median, and by about 0.3 e at most, in perchlorates, where our DFT code's match a calculation with all the electrons."}, "notes": ["Sites are numbered by element in the order of the structure's list, and are given only where an element's atoms differ by 0.05 e or more.", "A Bader charge is not an oxidation state: in a salt it's usually smaller, and in an alloy it also counts how the atoms share the space.", "Our own script averages the atoms' charges, and gives any maximum of the density on a bond between two like atoms of a non-metal or metalloid to those atoms.", "The values leave out spin–orbit coupling."], "caution": "The crystal's structure or ground state is in some doubt; see the notes after the results.", "structure": {"cell": {"a": 4.038, "b": 11.342, "c": 4.524}, "sites": [["Sn", "2a", 0, 0.1278, 0], ["Sn", "2a", 0, 0.6364, 0.2549], ["Se", "2a", 0, 0.3952, 0.349], ["S", "2a", 0, 0.9019, 0.8756]], "relaxed_in": "r²SCAN+rVV10", "starting_structure": "a calculated one from the Open Quantum Materials Database"}, "values": {"mean_charges_e": {"Sn": 0.94, "Se": -0.88, "S": -1.01}, "charges_of_unlike_sites_e": {"Sn1": 1.0, "Sn2": 0.88}, "mean_basin_volumes_Å3": {"Sn": 23.5, "Se": 29.4, "S": 27.3}}, "ground_state": {"method": "r²SCAN+rVV10", "program": "our DFT code", "energy_above_hull_meV_per_atom": 5, "magnetic_order": "none"}, "notes_on_the_results": {"notes": ["The remaining notes are on the crystal's structure and ground state.", "At its size, the gap in r²SCAN+rVV10 is typically 20 to 40% too narrow, by our tests, and can be under half the real one."]}, "run_times": {"this_property": ["Our DFT code, r²SCAN+rVV10 single point with Bader charges (8 atoms, 192 k-points): 24 s on 4 vCPUs (AMD EPYC)."]}}